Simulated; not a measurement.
{"formula": "WOI3", "space_group": "P4_2/mnm", "property": "Bader charges", "method": {"name": "r²SCAN+U+rVV10 (U = 3 eV on W), with Bader's analysis of the density", "program": "our DFT code", "known_error": "In our tests on over 100 crystals, our DFT code's and VASP's mean charges of an element differed by 0.01 e in the median, and by about 0.3 e at most, in perchlorates, where our DFT code's match a calculation with all the electrons."}, "notes": ["A Bader charge is not an oxidation state: in a salt it's usually smaller, and in an alloy it also counts how the atoms share the space.", "Our own script averages the atoms' charges, and gives any maximum of the density on a bond between two like atoms of a non-metal or metalloid to those atoms.", "The values leave out spin–orbit coupling.", "The remaining notes are on the crystal's structure and ground state.", "The magnetic orders were compared without spin–orbit coupling, which is strong on W, and can change which is lowest.", "r²SCAN+U+rVV10 can choose the wrong magnetic order, or give one to a crystal that really has none.", "A U can give moments to a compound with one d electron that really has none, as it does the metal SrVO₃, and VO₂, whose ions really pair."], "caution": "The crystal's structure or ground state is in some doubt; see the notes after the results.", "structure": {"cell": {"a": 12.693, "c": 3.784}, "sites": [["W", "4f", 0.116, 0.116, 0], ["O", "4g", 0.3888, 0.6112, 0], ["I", "4g", 0.1075, 0.8925, 0], ["I", "8i", 0.1089, 0.3273, 0]], "relaxed_in": "r²SCAN+U+rVV10 (U = 3 eV on W)", "starting_structure": "a calculated one from the Materials Project"}, "values": {"mean_charges_e": {"W": 2.02, "O": -1.14, "I": -0.29}, "mean_basin_volumes_Å3": {"W": 13.8, "O": 13.6, "I": 41.7}}, "ground_state": {"method": "r²SCAN+U+rVV10", "program": "our DFT code", "energy_above_hull_meV_per_atom": 17, "magnetic_order": "antiferromagnetic"}, "notes_on_the_results": {"notes": ["The remaining notes are on the crystal's structure and ground state.", "Learned potentials relaxed some other structures of this formula and put them higher, and DFT didn't calculate them, so one may still be lower.", "A U works against bonds between atoms of Mo or W, and favours moments in their place. In this crystal, atoms of Mo or W have moments, and their polyhedra share edges or faces. Not all such neighbours really bond. But if these do, their moments, their couplings and the gap may be false, and a form with shorter bonds may be more stable. An oxide may also seem much more stable than it is: of 36 with such moments, the U lowered the energy above the hull in 28, and by over 100 meV per atom in 11.", "The gap in r²SCAN+U+rVV10 may be too narrow, but a U on Mo or W can also open a gap in a crystal that is really a metal."]}, "run_times": {"this_property": ["Our DFT code, r²SCAN+U+rVV10 single point with Bader charges (20 atoms, 90 k-points, spin-polarised): 1.8 min on 16 vCPUs (AMD EPYC)."]}}